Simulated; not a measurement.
{"fragment": "B", "formula": "B", "face": "NiAl(110)", "about": "Part of a survey of atoms and small clusters of C, B, Si and P, some with N or O, which a precursor or co-reactant might leave in the thermal atomic layer deposition of NiAl on itself. The slab was cut from the crystal at rev-vdW-DF2's lattice (a = 2.881 Å), and is 6.2 Å thick, with its lowest 50% of atoms held and Al and Ni outermost. In rev-vdW-DF2 it had the lowest surface energy of 8 endings of 5 low-index faces that aren't polar, each in its smallest cell, at chemical potentials midway between those of the film's equilibria with its two neighbouring solids. In rev-vdW-DF2's tests of this slab with Cl, CO and an adatom, a finer k-mesh than the energies' moved an energy of adsorption by up to 0.02 eV (1.2%), a wider cell (where the site was the same) by 0.01 eV (1.1%), and more held layers by 0.04 eV (2.9%), where the percentages are of those energies' mean size.", "method": "Plane-wave PAW DFT. rev-vdW-DF2 made the structures and vibrations, from starts that learned potentials proposed, and r²SCAN+rVV10, optB88-vdW and RPBE are single points on those structures. optB88-vdW is close kin to rev-vdW-DF2, so their agreement shows little, and RPBE has no dispersion, so it binds large fragments too weakly. A star marks what is adsorbed. Each fragment is alone in its cell on a clean face, where a film that grows is crowded and rough. Energies are electronic, with no zero-point energy unless they say so. The slab is Al32Ni32, with its lowest 32 atoms held, in a cell of 0.94 nm² by 20 Å, with a dipole correction. Its k-mesh is 2×2 shifted for structures and 3×3 for energies, which are extrapolated from a Gaussian smearing of 0.2 eV. Each energy had a search for lower electronic states. rev-vdW-DF2's also tested for a magnet, and the other methods have spin only where it found one. Free molecules and solids were relaxed in rev-vdW-DF2 too, in cells and meshes of their own, and each method has one cutoff for them and the slab. Atoms count as bonded within 1.22 times the sum of their covalent radii plus 0.1 Å, and hollows of different stacking aren't told apart. Wavenumbers are with the slab held still, so by the reduced mass the stretch of a bond to one of its atoms is too low, by up to about half where that atom is much the lighter.", "search": "The learned potential PET-MAD relaxed 32 starts, which were made by docking it at random sites. Another learned potential relaxed 48 more starts. DFT relaxed 2 of the proposed structures.", "known_errors": ["Against 9 binding energies of H, O and small molecules on Ru, Rh and Ir, derived from measurements, the mean absolute error was 0.33 eV (29% of the mean size) in rev-vdW-DF2, 0.49 (43%) in r²SCAN+rVV10, 0.33 (29%) in optB88-vdW and 0.29 (25%) in RPBE. In rev-vdW-DF2, all of them were too strong. RPBE's error is mostly that of NH₃ and two alkanes, which it binds too weakly or not at all. In rev-vdW-DF2, 7 differences between them of over 0.2 eV (0.61 on average) were 25% off, and 100% had the right sign. So rev-vdW-DF2 missed our pass mark (0.2 eV and 25%, with differences under 50% off and 85% right in sign). Trends between faces are barely tested. No measured case had a halogen, a precursor or a large ligand, or was on Mo or a compound.", "No measured case had B, Si, P, a bare cluster or a C–C scission, and the error in an energy of formation grows with each atom.", "A random 75 early fragments were searched again, about three times as hard and from another seed. In rev-vdW-DF2 that found a state over 0.1 eV lower (3% of a mean formation energy) in 6 of them, by at most 0.8 eV. The larger ones among them had had about 50 to 65 starts on PET-MAD, where later ones have 112."], "formation_energy_eV": {"reaction": "BH3(g) → B* + 1.5 H2(g)", "rev-vdW-DF2": -0.37, "r²SCAN+rVV10": -0.46, "optB88-vdW": -0.26, "RPBE": -0.07, "range": "0.39 eV, 134% of their mean size (0.20 eV without RPBE)", "signs": "agree"}, "in_rev-vdW-DF2": {"bonded": "B to 3 Al and 2 Ni", "bonds_to_the_slab_Å": {"B1–Ni(s)": [1.87, 1.87], "B1–Al(s)": [2.15, 2.15, 2.53]}, "bader_charge_e": -1.2, "work_function_eV": {"clean": 4.89, "with_it": 4.91}, "d_band_centre_of_the_bonded_atoms_when_clean_eV": -1.53, "largest_move_of_a_slab_atom_Å": 0.36, "wavenumbers_cm-1": "347 558 696", "poses_and_their_eV_above_it_on_the_structures_mesh": [["B to 3 Al and 2 Ni", 0.0], ["B to 2 Al and 2 Ni", 0.95]], "structure_Å": "B1 0.00 0.00 0.55; Al(s) 0.00 0.00 -1.97; Al(s) 1.71 -1.21 0.05; Al(s) -1.70 1.21 0.05; Ni(s) -1.02 -1.45 -0.04; Ni(s) 1.02 1.45 -0.04"}, "run_times": ["a search for a fragment's poses with the learned potential PET-MAD (65 atoms): 43 s on 16 vCPUs (AMD EPYC).", "relaxations with a learned potential, and not DFT (65 atoms): 4 s on one shared H100.", "rev-vdW-DF2 relaxation of a slab, 3 runs (64 to 65 atoms): 21 to 55 s each on 16 vCPUs (AMD EPYC, Intel Xeon).", "rev-vdW-DF2 single point on a slab, with a search for lower electronic states, 3 runs (64 to 65 atoms): 11 to 203 s each on 16 vCPUs (AMD EPYC, Intel Xeon).", "r²SCAN+rVV10 single point on a slab, with a search for lower electronic states, 2 runs (64 to 65 atoms): 55 to 67 s each on 16 vCPUs (AMD EPYC).", "optB88-vdW single point on a slab, with a search for lower electronic states, 2 runs (64 to 65 atoms): 19 to 26 s each on 16 vCPUs (AMD EPYC).", "RPBE single point on a slab, with a search for lower electronic states, 2 runs (64 to 65 atoms): 16 to 17 s each on 16 vCPUs (AMD EPYC).", "rev-vdW-DF2 force constants of an adsorbate by finite differences in the DFT code (65 atoms): 67 s on 16 vCPUs (Intel Xeon)."]}